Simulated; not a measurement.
{"material": "amorphous SiO₂/largely crystalline HfO₂ with an oxide layer of 50% Mg and 50% Tm, at 3.6×10¹⁴ cations/cm²", "family": "thinner and thicker dipole layers between amorphous silica and largely crystalline hafnia", "design": {"dopant": "Mg", "codopant": "Tm", "share": 50, "cations": 4}, "added_cations_1e14_per_cm2": {"Mg": 1.81, "Tm": 1.81}, "method": "Learned potentials made this structure. NEP89 quenched the two films, and PET-MAD relaxed them, and then, with every mass set to 25 u, melted the middle of the stack at 5000 K, held it at 3200 K for 4.5 ps, cooled it to 1400 K in 9 ps and then to 100 K, and relaxed it. r²SCAN in our DFT code at 500 eV (PAW, Γ point, dipole correction) then relaxed it for up to 12 steps, towards 0.12 eV/Å. Atoms tagged 0 stayed where the potentials put them, and those tagged 2 moved as one body. The undoped stacks' and crystalline oxides' values were calculated beforehand in our DFT code, with the same PAW files. A threshold shift is the vacuum step of a blank, which is the same stack with a layer of HfO₂, less this stack's. The learned potential is poor for open 4f shells, so it melted Lu in place of Tm, and only the DFT relaxation tells the two apart. There Tm is trivalent, with its 4f electrons held in the core, so their levels are left out of the gap. The blank's layer has as many cations as this one. What HSE06 adds to the blank is taken from a blank with eight. No cell was tested for whether bonds still join the silica to the hafnia.", "check_against_measurements": "At this dose the method failed its check. With La, Al and Y, mean shifts from the blank were 0.165 V off, where predicting no shift gives 0.166, though the three came out in the measured order. From the stack with no layer, which wasn't the check's zero, they were 0.05 V off. The measured values were interpolated or scaled from other doses, and the other elements and quantities are unchecked at this one. Measured with Mg alone, in other stacks: −0.2 V (Ritzenthaler et al., ICICDT 2015) and −0.5 V (Sato et al., VLSI Symposium 2008), both at unknown doses. No measured shift was compared for Tm.", "limits": "There is no silicon channel, gate metal or fixed charge, and the layer was put at the interface by hand. The potentials have no explicit long-range electrostatics. PET-MAD's energies favour large dipoles more than r²SCAN's do, so it probably exaggerates differences between layers. The slab's free faces can set its gap. The melt's height is fixed by an assumed volume for each oxide, which the added thickness mostly repeats.", "note": "This is one small glass. Its step scatters from glass to glass by 0.6 to 1.2 V, depending on the layer, so only the mean of many is a prediction. A state's shares are as our DFT code divides it among the atoms, and another division would give other shares.", "caution": "Some of these results are doubtful; see the notes after them.", "zero_of_the_shifts": "The blank only adds HfO₂ to HfO₂, which should shift nothing, yet its vacuum step lies 0.21 ± 0.05 V from that of the stack with no layer, for an unknown cause. So the zero of these shifts is unsure by about that much, and those from the blank were mostly more negative than the measured ones.", "threshold_shift_of_all_cells_V": {"mean": -0.26, "standard_error": 0.084, "cells": 127, "mean_from_the_stack_with_no_layer": -0.047}, "r2SCAN": {"vacuum_step_hafnia_less_silica_eV": -0.717, "slab_gap_eV": 4.459, "highest_filled_state_shares": {"O": 0.96, "Si": 0.01, "Hf": 0.04, "Mg": 0.0, "Tm": 0.0}, "lowest_empty_state_shares": {"O": 0.4, "Si": 0.01, "Hf": 0.59, "Mg": 0.0, "Tm": 0.0}, "threshold_shift_V": -1.274, "largest_force_left_eV_per_angstrom": 0.111, "dopants": {"Mg": {"effective_coordination_number": 4.6, "oxygen_bond_angstrom": 2.104, "share_of_its_oxygens_on_Si": 0.5, "share_of_its_oxygens_on_Hf": 0.6}, "Tm": {"effective_coordination_number": 5.88, "oxygen_bond_angstrom": 2.229, "share_of_its_oxygens_on_Si": 0.4, "share_of_its_oxygens_on_Hf": 0.7}}, "Si_O_Si_bridges": 42, "oxygens_on_one_Si": 13, "O_O_bonds": 0}, "structure_from_the_learned_potentials": {"cell_angstrom": [10.5, 10.5, 28.0], "elements": "O O O Si O Si O Si O O O Si Si O Si O Si O O Si O O O Si Si O O O Si Si O Si O Si O Si O Si O Si O O Si O Si O O O O Si O O O O O O O O O O Si O Si O Si O O O O O Si O Hf Hf O Hf O O O O O O Hf O Hf Hf O Hf O Hf O O O O O Hf Hf Hf O O Hf O Hf O O O O Hf Hf O O O Hf O O O Hf O O Hf O O O Hf O O O O O O Hf O Hf O O O Hf O O Hf O O Hf O O Mg O Tm O O Mg O Tm", "tags": "111010011010001111101001000000111001010101100100101101010011110010001110222112122122121111221112111212121121212122121122212221212111212212121221111111111", "positions_angstrom": [[2.493, 5.872, 10.204], [3.194, 2.851, 13.893], [4.706, 0.304, 10.076], [3.048, 6.274, 8.706], [5.626, 5.491, 9.948], [3.704, 4.766, 6.24], [3.866, 1.414, 7.751], [3.486, 10.46, 11.056], [2.338, 9.792, 10.155], [5.513, 8.206, 5.626], [7.192, 5.952, 11.976], [8.765, 9.824, 6.559], [5.03, 0.634, 8.568], [2.208, 0.648, 5.802], [4.597, 8.2, 12.948], [4.047, 9.533, 12.227], [5.628, 6.996, 9.258], [9.888, 0.182, 15.838], [8.892, 1.74, 9.979], [8.962, 6.721, 6.75], [3.706, 7.067, 12.167], [8.94, 5.704, 8.029], [10.147, 10.12, 5.714], [2.228, 6.501, 11.693], [7.987, 1.631, 8.545], [7.657, 6.452, 5.779], [0.04, 3.918, 9.187], [5.44, 9.821, 7.676], [5.764, 9.775, 6.069], [8.961, 4.293, 8.826], [6.229, 8.2, 12.762], [8.016, 9.288, 18.468], [0.907, 1.363, 9.421], [3.611, 1.467, 6.151], [2.461, 5.691, 5.638], [7.228, 7.546, 11.677], [8.666, 0.412, 7.748], [6.246, 2.654, 13.233], [1.766, 6.825, 7.884], [1.004, 10.242, 9.359], [6.324, 6.992, 7.823], [8.024, 4.383, 10.126], [3.554, 1.357, 13.403], [6.371, 1.542, 8.618], [6.106, 6.777, 6.218], [8.955, 0.263, 18.503], [8.414, 3.063, 7.896], [5.112, 5.533, 5.815], [10.288, 9.476, 10.12], [1.471, 6.856, 6.275], [6.536, 7.908, 10.235], [10.378, 9.805, 12.699], [4.819, 0.511, 5.474], [2.973, 1.266, 11.854], [8.879, 8.308, 7.155], [5.202, 1.365, 13.301], [3.632, 4.993, 7.861], [3.628, 3.132, 5.828], [1.01, 7.621, 11.599], [5.804, 3.648, 14.44], [10.264, 8.656, 11.54], [8.77, 8.025, 11.7], [1.202, 9.896, 6.221], [1.726, 8.403, 5.741], [6.7, 4.777, 10.975], [1.096, 9.805, 7.825], [4.09, 7.516, 8.904], [7.354, 10.024, 5.742], [7.776, 2.04, 13.337], [0.119, 2.744, 11.611], [10.444, 2.499, 10.05], [10.402, 6.494, 6.008], [4.075, 9.481, 22.092], [9.332, 9.476, 22.104], [5.222, 0.728, 22.526], [0.428, 7.705, 17.078], [6.575, 0.952, 18.949], [0.295, 2.476, 20.708], [1.625, 0.689, 18.962], [5.547, 5.98, 20.707], [5.218, 4.231, 22.521], [7.068, 7.904, 19.0], [4.071, 5.978, 22.091], [8.078, 2.476, 20.521], [0.836, 10.096, 14.528], [1.413, 0.728, 20.99], [7.229, 4.28, 18.742], [7.882, 2.392, 18.393], [1.586, 4.218, 18.816], [7.954, 6.178, 18.218], [0.298, 9.478, 20.709], [8.073, 5.98, 20.52], [9.21, 8.237, 17.979], [4.069, 0.674, 18.642], [7.126, 1.916, 16.587], [1.407, 7.727, 20.985], [4.133, 3.864, 15.565], [0.174, 0.783, 17.58], [4.122, 7.519, 18.166], [2.781, 0.733, 22.465], [3.01, 9.43, 18.339], [10.475, 7.722, 22.519], [2.989, 5.854, 18.389], [5.217, 7.728, 22.523], [6.977, 9.554, 17.189], [4.346, 9.528, 16.752], [8.036, 0.728, 22.483], [5.163, 7.605, 16.365], [4.072, 2.478, 22.094], [6.149, 3.497, 11.796], [2.82, 5.975, 20.502], [4.134, 5.932, 15.838], [1.409, 4.226, 20.987], [2.826, 9.489, 20.504], [4.29, 2.109, 16.562], [5.553, 9.481, 20.712], [3.016, 2.408, 18.309], [3.981, 4.204, 17.856], [2.778, 4.229, 22.46], [9.329, 2.474, 22.104], [0.292, 5.975, 20.704], [1.603, 7.765, 18.834], [8.032, 7.729, 22.477], [6.663, 4.229, 21.003], [10.474, 4.225, 22.522], [2.084, 4.358, 15.372], [2.825, 2.476, 20.503], [10.044, 3.913, 15.077], [2.778, 7.73, 22.455], [6.799, 6.543, 16.697], [5.586, 0.59, 17.214], [1.53, 2.285, 16.955], [9.327, 5.974, 22.103], [4.358, 8.096, 14.516], [8.031, 4.227, 22.477], [8.081, 9.486, 20.521], [0.571, 4.222, 16.784], [10.479, 0.725, 22.524], [9.746, 5.772, 17.39], [6.667, 0.729, 21.006], [1.683, 6.14, 16.882], [5.552, 2.478, 20.713], [6.662, 7.729, 21.004], [9.629, 2.652, 17.425], [0.867, 8.016, 15.073], [2.311, 6.379, 14.844], [2.693, 0.286, 14.284], [1.103, 3.501, 13.56], [0.123, 1.537, 13.934], [1.412, 9.614, 17.012], [9.452, 1.296, 12.357], [1.796, 5.531, 12.913], [8.886, 2.129, 15.219]]}, "structure_after_r2SCAN": {"cell_angstrom": [10.5, 10.5, 28.0], "elements": "O O O Si O Si O Si O O O Si Si O Si O Si O O Si O O O Si Si O O O Si Si O Si O Si O Si O Si O Si O O Si O Si O O O O Si O O O O O O O O O O Si O Si O Si O O O O O Si O Hf Hf O Hf O O O O O O Hf O Hf Hf O Hf O Hf O O O O O Hf Hf Hf O O Hf O Hf O O O O Hf Hf O O O Hf O O O Hf O O Hf O O O Hf O O O O O O Hf O Hf O O O Hf O O Hf O O Hf O O Mg O Tm O O Mg O Tm", "tags": "111010011010001111101001000000111001010101100100101101010011110010001110222112122122121111221112111212121121212122121122212221212111212212121221111111111", "positions_angstrom": [[2.462, 5.926, 10.206], [3.032, 3.05, 13.795], [4.698, 0.342, 10.078], [3.048, 6.274, 8.706], [5.613, 5.534, 9.921], [3.704, 4.766, 6.24], [3.866, 1.414, 7.751], [3.455, 10.548, 11.047], [2.331, 9.838, 10.146], [5.513, 8.206, 5.626], [7.193, 6.0, 11.941], [8.765, 9.824, 6.559], [5.03, 0.634, 8.568], [2.208, 0.648, 5.802], [4.568, 8.305, 12.912], [4.021, 9.65, 12.229], [5.628, 7.033, 9.252], [9.616, 0.404, 15.799], [8.884, 1.747, 9.982], [8.962, 6.721, 6.75], [3.687, 7.172, 12.122], [8.94, 5.704, 8.029], [10.147, 10.12, 5.714], [2.2, 6.622, 11.669], [7.987, 1.631, 8.545], [7.657, 6.452, 5.779], [0.04, 3.918, 9.187], [5.44, 9.821, 7.676], [5.764, 9.775, 6.069], [8.961, 4.293, 8.826], [6.196, 8.256, 12.734], [7.777, 9.59, 18.428], [0.904, 1.387, 9.388], [3.611, 1.467, 6.151], [2.461, 5.691, 5.638], [7.212, 7.598, 11.667], [8.666, 0.412, 7.748], [6.084, 2.811, 13.194], [1.766, 6.825, 7.884], [0.996, 10.265, 9.35], [6.324, 6.992, 7.823], [8.006, 4.388, 10.119], [3.404, 1.542, 13.351], [6.371, 1.542, 8.618], [6.106, 6.777, 6.218], [8.691, 0.586, 18.46], [8.414, 3.063, 7.896], [5.112, 5.533, 5.815], [10.259, 9.534, 10.101], [1.471, 6.856, 6.275], [6.534, 7.956, 10.215], [10.297, 9.948, 12.676], [4.819, 0.511, 5.474], [2.916, 1.38, 11.779], [8.879, 8.308, 7.155], [5.051, 1.525, 13.313], [3.632, 4.993, 7.861], [3.628, 3.132, 5.828], [0.995, 7.756, 11.585], [5.632, 3.851, 14.358], [10.226, 8.768, 11.55], [8.747, 8.097, 11.703], [1.202, 9.896, 6.221], [1.726, 8.403, 5.741], [6.678, 4.83, 10.944], [1.096, 9.805, 7.825], [4.09, 7.516, 8.904], [7.354, 10.024, 5.742], [7.611, 2.193, 13.28], [0.086, 2.789, 11.589], [10.444, 2.503, 10.038], [10.402, 6.494, 6.008], [3.795, 9.787, 21.991], [9.052, 9.782, 22.003], [4.941, 1.034, 22.425], [0.158, 7.955, 17.0], [6.294, 1.287, 18.854], [0.015, 2.782, 20.606], [1.372, 0.949, 18.867], [5.267, 6.286, 20.606], [4.938, 4.537, 22.42], [6.793, 8.195, 18.899], [3.791, 6.284, 21.99], [7.797, 2.782, 20.42], [0.668, 10.327, 14.561], [1.132, 1.034, 20.888], [6.981, 4.589, 18.648], [7.622, 2.7, 18.297], [1.316, 4.512, 18.711], [7.724, 6.477, 18.151], [0.018, 9.784, 20.608], [7.793, 6.286, 20.419], [8.985, 8.538, 17.969], [3.816, 0.945, 18.541], [6.886, 2.194, 16.494], [1.127, 8.033, 20.884], [3.949, 4.111, 15.48], [-0.093, 1.051, 17.515], [3.857, 7.798, 18.122], [2.501, 1.039, 22.363], [2.759, 9.707, 18.234], [10.194, 8.028, 22.418], [2.749, 6.111, 18.284], [4.937, 8.034, 22.421], [6.763, 9.864, 17.135], [4.12, 9.788, 16.672], [7.756, 1.034, 22.381], [4.955, 7.861, 16.349], [3.792, 2.784, 21.993], [6.024, 3.588, 11.733], [2.54, 6.28, 20.401], [3.901, 6.174, 15.868], [1.129, 4.532, 20.886], [2.546, 9.795, 20.403], [4.04, 2.388, 16.479], [5.272, 9.787, 20.611], [2.757, 2.671, 18.223], [3.756, 4.45, 17.845], [2.498, 4.535, 22.359], [9.049, 2.78, 22.002], [0.012, 6.281, 20.602], [1.327, 8.071, 18.72], [7.752, 8.035, 22.376], [6.383, 4.535, 20.902], [10.194, 4.531, 22.42], [1.904, 4.553, 15.34], [2.545, 2.782, 20.402], [9.85, 4.149, 14.976], [2.498, 8.036, 22.353], [6.604, 6.815, 16.611], [5.35, 0.867, 17.125], [1.26, 2.537, 16.883], [9.047, 6.28, 22.002], [4.292, 8.272, 14.47], [7.751, 4.533, 22.376], [7.801, 9.792, 20.42], [0.326, 4.488, 16.703], [10.199, 1.031, 22.423], [9.498, 6.078, 17.278], [6.387, 1.035, 20.905], [1.426, 6.397, 16.788], [5.272, 2.784, 20.612], [6.382, 8.035, 20.903], [9.379, 2.945, 17.348], [0.644, 8.236, 15.006], [2.076, 6.588, 14.818], [2.53, 0.483, 14.221], [0.938, 3.682, 13.521], [-0.059, 1.726, 13.922], [1.187, 9.917, 16.862], [9.317, 1.412, 12.324], [1.726, 5.688, 12.896], [8.675, 2.363, 15.162]]}, "notes_on_the_results": {"known_limit": "Where our DFT code holds a lanthanide's 4f shell in the core, it uses pslibrary's PAW files with an added f projector. That projector was set by agreement with VASP, so a repeat in VASP isn't wholly independent. "}, "run_times": ["melt and quench of 2 cells with the learned potential PET-MAD, 64 runs (153 atoms): 1,889 to 3,567 s each on 4 vCPUs (AMD EPYC, Intel Xeon).", "r²SCAN relaxation in our DFT code, 128 runs (153 atoms): 100 to 646 s each on 16 vCPUs (AMD EPYC, Intel Xeon).", "HSE06 single point in our DFT code, 4 runs (153 atoms): 414 to 759 s each on 16 vCPUs (AMD EPYC)."]}